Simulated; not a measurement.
{"series": "Knocking atoms off bare NiSi(010), in the setting Pnma, whose b is the shortest axis, along the normal", "what_changes": "the kicked atoms", "about": "These values are gathered from the members' own records, and the series may have further members that aren't given here. A pair of members is compared in the methods that have both. The methods disagree on it if two put it in opposite orders, each by more than any stated margin, and it's otherwise too close to tell if one is within that margin. Signs are counted likewise. A percentage is null where the mean size is within the margin. Agreement between methods doesn't show that they're right.", "quantities": [{"quantity": "the least kick that takes it off, in eV", "methods_and_checks": ["Molecular dynamics in r²SCAN in VASP, on few k-points, with each threshold found to within 3%. Where surfaces are compared, each has one site, chosen for its few bonds to the host, and beside a foreign atom if any is. It needn't be the easiest site. A group's atoms all get the same velocity, and the threshold for a recoil of just one of them could be quite different. A sample was searched again in other functionals. Three thresholds in r²SCAN were checked against electron-beam damage. A threshold's largest part is the energy to free an atom, which was checked by 24 elements' cohesive energies, without zero-point or spin–orbit terms. In r²SCAN those are a mean of 0.36 eV (6%) off, and the differences between elements 0.51 eV (25%), of which 94% have the right sign. The three thresholds meet the marks that were set beforehand, and those differences miss theirs, of 20%. Neither check has a surface of this sort, so it's unchecked."], "members": [{"member": "Ni from atom 65, with 7 bonds to Ni and Si", "r²SCAN": 7.44}, {"member": "Si from atom 72, with 5 bonds to Ni and Si", "note": "After a weaker kick it comes back while moving fast sideways, and might then bounce off.", "r²SCAN": 7.02}]}, {"quantity": "the frozen removal energy, in eV", "methods_and_checks": ["In VASP, on few k-points. The energy to take the kicked atoms far away with every atom frozen, theirs and the slab's, as single points on the r²SCAN structure. The slab and the free atoms are each neutral, and each the lowest that a few starting spins led to. The other methods start from r²SCAN's electronic states, and only rVV10 has long-range dispersion. Nothing relaxes, so it's more than a desorption energy. It can't be measured."], "members": [{"member": "Ni from atom 65, with 7 bonds to Ni and Si", "r²SCAN": 5.96, "r²SCAN+rVV10": 6.17, "PBEsol": 6.79, "RPBE": 5.33}, {"member": "Si from atom 72, with 5 bonds to Ni and Si", "r²SCAN": 6.17, "r²SCAN+rVV10": 6.41, "PBEsol": 6.63, "RPBE": 5.37}], "agreement": {"margin": 0.1, "all methods": {"on_each_member's_sign": {"agree": 2, "disagree": 0}, "on_each_pair's_order": {"agree": 0, "disagree": 1}}, "r²SCAN+rVV10 against r²SCAN": {"on_each_member's_sign": {"agree": 2, "disagree": 0}, "on_each_pair's_order": {"agree": 1, "disagree": 0}, "mean_difference": 0.225, "mean_absolute_difference_as_percent_of_the_mean_size": 3.7, "mean_absolute_difference_in_changes_between_members_as_percent_of_their_mean_size": 14.3}, "PBEsol against r²SCAN": {"on_each_member's_sign": {"agree": 2, "disagree": 0}, "on_each_pair's_order": {"agree": 0, "disagree": 1}, "mean_difference": 0.645, "mean_absolute_difference_as_percent_of_the_mean_size": 10.6, "mean_absolute_difference_in_changes_between_members_as_percent_of_their_mean_size": 176.2}, "RPBE against r²SCAN": {"on_each_member's_sign": {"agree": 2, "disagree": 0}, "on_each_pair's_order": {"agree": 0, "disagree": 0, "too_close_to_tell": 1}, "mean_difference": -0.715, "mean_absolute_difference_as_percent_of_the_mean_size": 11.8, "mean_absolute_difference_in_changes_between_members_as_percent_of_their_mean_size": 81.0}}}]}